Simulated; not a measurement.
{"formula": "Ir2AgZn9", "space_group": "P4/mmm", "property": "Bader charges", "method": {"name": "r²SCAN, with Bader's analysis of the density", "program": "our DFT code", "known_error": "In our tests on over 100 crystals, our DFT code's and VASP's mean charges of an element differed by 0.01 e in the median, and by about 0.3 e at most, in perchlorates, where our DFT code's match a calculation with all the electrons."}, "notes": ["Sites are numbered by element in the order of the structure's list, and are given only where an element's atoms differ by 0.05 e or more.", "A Bader charge is not an oxidation state: in a salt it's usually smaller, and in an alloy it also counts how the atoms share the space.", "Our own script averages the atoms' charges, and gives any maximum of the density on a bond between two like atoms of a non-metal or metalloid to those atoms.", "Electrons between the atoms, as in an electride, count as an atom's unless the density has a maximum there.", "The values leave out spin–orbit coupling."], "structure": {"cell": {"a": 3.83, "c": 11.438}, "sites": [["Ir", "2g", 0, 0, 0.3398], ["Ag", "1a", 0, 0, 0], ["Zn", "1c", 0.5, 0.5, 0], ["Zn", "2e", 0, 0.5, 0.5], ["Zn", "2h", 0.5, 0.5, 0.3362], ["Zn", "4i", 0, 0.5, 0.1765]], "relaxed_in": "r²SCAN", "starting_structure": "a calculated one from the Alexandria database"}, "values": {"mean_charges_e": {"Ir": -1.02, "Ag": -0.33, "Zn": 0.26}, "charges_of_unlike_sites_e": {"Zn1": 0.05, "Zn2": 0.33, "Zn3": 0.35, "Zn4": 0.24}, "mean_basin_volumes_Å3": {"Ir": 19.7, "Ag": 17.6, "Zn": 12.3}}, "ground_state": {"method": "r²SCAN", "program": "our DFT code", "energy_above_hull_meV_per_atom": 51, "magnetic_order": "none"}, "run_times": {"this_property": ["Our DFT code, r²SCAN single point with Bader charges (12 atoms, 486 k-points): 28 s on 4 vCPUs (AMD EPYC)."]}}